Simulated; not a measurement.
{"formula": "PdAuZn2", "space_group": "P4/mmm", "property": "surface energy and work function", "of": {"face": "(0 0 1)", "terminations": ["Zn, with Pd at 1.43 Å beneath it as cut", "Au, with Zn at 1.60 Å beneath it as cut"]}, "method": {"name": "r²SCAN on a slab", "program": "dft", "known_error": "In our r²SCAN tests, work functions were 0.2 eV too low on average and up to 0.7 (37 faces of 16 crystals), and five elements' mean surface energies within 21% of measurement; compounds' are untested."}, "notes": ["The surface stress is rough: in our test on one face of a metal, it went from 0.8 to 1.9 N/m with the mesh and the thickness.", "The cut breaks 41.1 Au–Zn (2.73 Å), 10.3 Pd–Au (3.03 Å) and 10.3 Zn–Zn (3.20 Å) bonds per nm², for the two new faces together.", "The slab's two sides differ, so its energy and stress are their means, and any pair of numbers is in the order of the terminations.", "The slab is bare and stoichiometric. A learned potential (PET-OMat) chose its cut and starting positions, from which r²SCAN relaxed it, with its middle held. A reconstruction may have been missed, and no other thickness was tried.", "The values leave out spin–orbit coupling."], "caution": "The crystal's structure or ground state is in some doubt; see the notes after the results.", "structure": {"cell": {"a": 3.121, "c": 6.069}, "sites": [["Pd", "1a", 0, 0, 0], ["Au", "1b", 0, 0, 0.5], ["Zn", "2h", 0.5, 0.5, 0.2363]], "relaxed_in": "r²SCAN", "starting_structure": "a calculated one from the Alexandria database", "slab": {"atoms": 12, "thickness_A": 18.2, "surface_cell": {"a": 3.12, "b": 3.12, "gamma": 90.0}}}, "values": {"mean_surface_energy_J_per_m2": 1.2, "work_function_eV": [3.59, 4.99], "mean_tensile_surface_stress_averaged_over_directions_N_per_m": 1.9, "outer_atoms_move_out_from_slab_middle_A": [{"Zn": -0.1}, {"Au": -0.07}]}, "ground_state": {"method": "r²SCAN", "program": "dft", "energy_above_hull_meV_per_atom": 9, "magnetic_order": "none"}, "notes_on_the_results": {"notes": ["Another cut of this face gives 1.21 J/m².", "The remaining notes are on the crystal's structure and ground state.", "Learned potentials relaxed some other structures of this formula and put them higher, and DFT didn't calculate them, so one may still be lower."]}, "run_times": {"this_property": ["The learned potential PET-OMat, first guess at the structure, which DFT may not use (4 atoms): 8 s on 4 vCPUs (AMD EPYC).", "The learned potential PET-OMat, screening and relaxations of candidate slabs, 3 runs (at most 112 atoms): from 23 s (1 face) to 72 s (14 faces) on 16 vCPUs, summing to 2.1 min.", "r²SCAN relaxation in a fixed cell, 4 runs (cell with vacuum): from 14 s (12 atoms, 144 k-points, 4 steps) to 2.4 min (40 atoms, 36 k-points, 5 steps) on 16 vCPUs (Intel Xeon), summing to 3.7 min.", "r²SCAN single point, 5 runs: from 11 s (8 atoms, 1,782 k-points) to 89 s (40 atoms, 81 k-points, cell with vacuum) on 16 vCPUs (Intel Xeon), summing to 3.0 min.", "r²SCAN single point, 3 runs: from 14 s (4 atoms, 3,564 k-points) to 46 s (12 atoms, 324 k-points, cell with vacuum) on 4 vCPUs (Intel Xeon), summing to 97 s.", "Together these used 2.4 vCPU-hours.", "These runs were for 4 cuts of its faces together."]}}